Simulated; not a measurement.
{"formula": "YSc2Ni", "space_group": "Pnma", "property": "magnetic moments under pressure", "method": {"name": "r²SCAN, from cells of slightly less and more volume with the shape and atoms relaxed, at 0 K", "program": "dft", "known_error": "In our tests of r²SCAN on three strongly magnetic metals, the net moment's fall with pressure was within 12% of the measured one in two of them, but three times too small in YFe₂, and in 29 crystals whose d ln m/d ln V was 1 or more, another meta-GGA found no magnetic order in half, and typically differed by a factor of two in the rest."}, "caution": "The crystal's structure or ground state is in some doubt; see the notes after the results.", "structure": {"cell": {"a": 6.498, "b": 9.365, "c": 5.927}, "sites": [["Y", "4c", 0.0291, 0.25, 0.13], ["Sc", "8d", 0.1705, 0.0638, 0.6779], ["Ni", "4c", 0.3925, 0.25, 0.9175]], "relaxed_in": "r²SCAN", "starting_structure": "a calculated one from the Alexandria database"}, "values": {"log_moment_slope_with_log_volume": 0.47, "hydrostatic_bulk_modulus_GPa": 62.9}, "ground_state": {"method": "r²SCAN", "program": "dft", "energy_above_hull_meV_per_atom": 23, "magnetic_order": "ferromagnetic", "kind_of_order_is_decided_in_this_method": false}, "notes_on_the_results": {"notes": ["With 2% less and more volume (steps of 0.02 in ln V), and the shape and atoms relaxed, in the same magnetic order, the pressure changes by +1.30 and −1.21 GPa, which is a bulk modulus of 62.9 GPa. Each 1% of volume changes a by 0.34%, b by 0.38% and c by 0.28%.", "The integral of the spin density's size, which is 0.28 μB per atom, changes by −1.12% when squeezed and by +0.78% when stretched, so d ln m/d ln V is 0.47. The net moment changes by −0.006 and +0.004 μB per formula unit.", "The remaining notes are on the crystal's structure and ground state.", "The magnetic order is undecided, since a rougher run with opposed spins, which are slight within the atomic spheres, ended near or below parallel spins and wasn't followed up. DFT often gives a metal weak moments that the real one lacks, so this one's may not be real."]}, "run_times": {"this_property": ["r²SCAN relaxation in a fixed cell, 6 runs (16 atoms, 240 k-points, spin-polarised): from 71 s (3 steps) to 2.5 min (4 steps) on 16 vCPUs, summing to 11 min."]}}